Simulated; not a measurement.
{"formula": "Ag4SnP10", "space_group": "R3m", "property": "surface energy and work function", "of": {"face": "(1 0 -1 1)", "terminations": ["Ag2SnP, with 3 P at 0.69 Å beneath it as cut", "AgP3, with 3 P at 0.72 Å beneath it as cut"]}, "method": {"name": "r²SCAN on a slab", "program": "dft", "known_error": "In our r²SCAN tests, work functions were 0.2 eV too low on average and up to 0.7 (37 faces of 16 crystals), and five elements' mean surface energies within 21% of measurement; compounds' are untested."}, "notes": ["The surface stress is rough: in our test on one face of a metal, it went from 0.8 to 1.9 N/m with the mesh and the thickness.", "The cut breaks 6.1 Ag–P (2.45 to 2.53 Å) and 2.0 Sn–P (2.73 Å) bonds per nm², for the two new faces together.", "The slab's two sides differ, so its energy and stress are their means, and any pair of numbers is in the order of the terminations.", "The slab is bare and stoichiometric. A learned potential (PET-OMat) chose its cut and starting positions, from which r²SCAN relaxed it, with its middle held. A reconstruction may have been missed, and no other thickness was tried.", "The values leave out spin–orbit coupling."], "values": {"mean_surface_energy_J_per_m2": 0.58, "work_function_eV": [4.55, 5.53], "mean_tensile_surface_stress_averaged_over_directions_N_per_m": 0.4, "outer_atoms_move_out_from_slab_middle_A": [{"Ag": -0.34, "P": 0.14, "Sn": 0.02}, {"P": 0.1, "Ag": -0.36}]}, "structure": {"cell": {"a": 7.491, "c": 18.731}, "sites": [["Ag", "3a", 0, 0, 0], ["Ag", "9b", 0.1359, 0.8641, 0.463], ["Sn", "3a", 0, 0, 0.5859], ["P", "3a", 0, 0, 0.1308], ["P", "9b", 0.1544, 0.8456, 0.329], ["P", "9b", 0.1745, 0.8255, 0.8341], ["P", "9b", 0.1746, 0.8254, 0.9504]], "relaxed_in": "r²SCAN", "starting_structure": "a calculated one, made by putting other elements into a structure from the Materials Project or the Crystallography Open Database and relaxing it with the learned potential PET-OMat", "slab": {"atoms": 30, "thickness_A": 12.3, "surface_cell": {"a": 7.49, "b": 7.6, "gamma": 119.5}}}, "ground_state": {"method": "r²SCAN", "program": "dft", "energy_above_hull_meV_per_atom": 5, "magnetic_order": "none"}, "run_times": {"this_property": ["The learned potential PET-OMat, first guess at the structure, which DFT may not use (15 atoms): 9 s on 4 vCPUs (Intel Xeon).", "The learned potential PET-OMat, screening and relaxations of candidate slabs, 3 runs (at most 112 atoms): from 2.5 min (1 face) to 4.8 min (12 faces) on 16 vCPUs (AMD EPYC), summing to 10 min.", "r²SCAN relaxation in a fixed cell, 3 runs (cell with vacuum): from 27 s (30 atoms, 25 k-points, 6 steps) to 52 s (45 atoms, 20 k-points, 6 steps) on 16 vCPUs (AMD EPYC), summing to 1.9 min.", "r²SCAN single point, 6 runs: from 19 s (30 atoms, 64 k-points, cell with vacuum) to 1.7 min (45 atoms, 48 k-points, cell with vacuum) on 16 vCPUs (AMD EPYC), summing to 5.8 min.", "Together these used 4.8 vCPU-hours.", "These runs were for 3 cuts of its faces together."]}}